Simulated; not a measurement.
{"formula": "LiH4IO6·H2O", "space_group": "P-1", "property": "Seebeck coefficient against doping and temperature", "of": {"carriers": "holes"}, "method": {"name": "Boltzmann equation at a constant relaxation time, on r²SCAN's bands with spin–orbit coupling and without rVV10", "program": "The DFT code and BoltzTraP2 26.3.1", "known_error": "In our only tests with gaps over 1 eV in r²SCAN, on three oxides and TiCoSb, whose gaps reach 2.2 eV, it fell short of all 14 measured coefficients, typically by a third. Our checks add no k-points between the lines that a note describes, so a value can occasionally be off by several times what they show, above all where many bands cross near an edge, as in a supercell."}, "notes": ["Each mass is that of one parabolic band with as many holes and the same conductivity or Seebeck coefficient.", "The values without an axis are for grains of all orientations side by side. In so low a symmetry the axes are the conductivity's principal ones, which are found anew at each doping and temperature.", "While one sign of carrier conducts, the coefficient depends on how the relaxation time changes with energy, and not on its length. The second set of values has scattering in proportion to the density of states, which in doped crystals missed measurements by more, nearly always falling short, and sometimes had the wrong sign.", "Doping only moves the Fermi level in the static crystal's bands, which is crude at 10²¹ per cm³. Phonon drag and polarons are left out, and whether the crystal can be so doped or so heated isn't calculated.", "The remaining notes are on the crystal's structure and ground state.", "The gap in r²SCAN+rVV10 is typically 20 to 30% too narrow, by our tests."], "caution": "Some of these results are doubtful; see the notes after them.", "structure": {"cell": {"a": 5.538, "b": 5.683, "c": 9.536, "alpha": 101.06, "beta": 95.65, "gamma": 114.56}, "sites": [["Li", "2i", 0.2512, 0.2321, 0.0107], ["H", "2i", 0.139, 0.9168, 0.4171], ["H", "2i", 0.1777, 0.8604, 0.1464], ["H", "2i", 0.2164, 0.7633, -0.0109], ["H", "2i", 0.2014, 0.5445, 0.2832], ["H", "2i", 0.3136, 0.9514, 0.7348], ["H", "2i", 0.4466, 0.704, 0.5609], ["I", "2i", 0.3314, 0.3879, 0.7143], ["O", "2i", 0.0611, 0.7693, 0.3251], ["O", "2i", 0.1484, 0.8754, 0.0473], ["O", "2i", 0.2786, 0.428, 0.2372], ["O", "2i", 0.3229, 0.1099, 0.8043], ["O", "2i", 0.3356, 0.5634, 0.8934], ["O", "2i", 0.335, 0.1959, 0.5393], ["O", "2i", 0.3259, 0.6719, 0.6344]], "relaxed_in": "r²SCAN+rVV10", "starting_structure": "a measured one from the Crystallography Open Database"}, "values": {"net_doping_per_cm3": [1e+18, 1e+19, 1e+20, 1e+21], "seebeck_coefficient_microvolt_per_K": {"300 K": [684, 486, 290, 109], "600 K": [756, 557, 359, 165], "900 K": [797, 599, 400, 204]}, "seebeck_coefficient_with_scattering_by_density_of_states_microvolt_per_K": {"300 K": [634, 436, 242, 76], "600 K": [713, 515, 317, 124], "900 K": [756, 558, 359, 162]}, "seebeck_coefficient_by_axis_microvolt_per_K": {"best conducting": {"300 K": [691, 492, 296, 113], "600 K": [756, 557, 359, 162], "900 K": [790, 592, 393, 195]}, "second": {"300 K": [676, 478, 286, 109], "600 K": [765, 567, 369, 178], "900 K": [814, 616, 418, 224]}, "third": {"300 K": [650, 451, 249, 66], "600 K": [743, 544, 348, 175], "900 K": [828, 630, 433, 250]}}, "conductivity_over_relaxation_time_1e18_per_ohm_m_s": {"300 K": [0.0072, 0.071, 0.7, 6.1], "600 K": [0.0052, 0.052, 0.51, 4.5], "900 K": [0.0036, 0.036, 0.36, 3.2]}, "conductivity_over_relaxation_time_by_axis_1e18_per_ohm_m_s": {"best conducting": {"300 K": [0.016, 0.16, 1.6, 15], "600 K": [0.012, 0.12, 1.2, 10], "900 K": [0.0083, 0.083, 0.82, 7.3]}, "second": {"300 K": [0.0029, 0.029, 0.29, 2.5], "600 K": [0.0022, 0.021, 0.21, 1.9], "900 K": [0.0016, 0.016, 0.16, 1.5]}, "third": {"300 K": [0.0025, 0.025, 0.23, 1.3], "600 K": [0.0014, 0.014, 0.13, 1.0], "900 K": [0.001, 0.01, 0.099, 0.89]}}, "fermi_level_below_the_valence_band_top_eV": {"300 K": [-0.14, -0.08, -0.02, 0.06], "600 K": [-0.35, -0.23, -0.11, 0.03], "900 K": [-0.58, -0.4, -0.22, -0.03]}, "conductivity_mass_in_electron_masses": {"300 K": [3.9, 3.9, 4.0, 4.6], "600 K": [5.5, 5.5, 5.5, 6.3], "900 K": [7.8, 7.8, 7.9, 8.7]}, "seebeck_mass_in_electron_masses": {"300 K": [4.4, 4.4, 4.4, 4.0], "600 K": [3.8, 3.8, 3.8, 3.5], "900 K": [3.5, 3.5, 3.5, 3.3]}, "highest_power_factor_over_relaxation_time_1e10_W_per_m_K2_s": {"300 K": 8.5, "600 K": 12, "900 K": 13}, "doping_at_that_power_factor_per_cm3": {"300 K": 5e+20, "600 K": 8e+20, "900 K": 1e+21}, "seebeck_coefficient_at_that_power_factor_microvolt_per_K": {"300 K": 166, "600 K": 184, "900 K": 204}, "gap_of_these_bands_eV": 3.42}, "ground_state": {"method": "r²SCAN+rVV10", "program": "dft", "energy_above_hull_meV_per_atom": 20, "magnetic_order": "none"}, "notes_on_the_results": {"notes": ["The bands have a gap of 3.42 eV, against a gap of 3.41 eV without spin–orbit coupling.", "Within 0.3 eV of their top, the valence bands have maxima at Γ (one valley), at the zone-boundary point k = (0.5, −0.5, 0) (one valley, 0.15 eV lower) and at a point near k = (0.53, −0.4, 0.27) (2 valleys, 0.30 eV lower). Here k is in the reciprocal axes of the conventional cell. Valleys with a barrier of under 15 meV between them count as one. Where two bands cross, the interpolation can make the crossing look like a valley.", "The sums count the calculated bands' states within 1.2 eV of the band edges, with BoltzTraP2's limit on the Fermi function's argument (fd._FD_XMAX) set to 60. For the second set, our script finds the mean squared velocity at each energy in bins of 0.005 meV, on up to eight randomly shifted k-meshes.", "BoltzTraP2 interpolated the bands from 530 k-points that symmetry leaves distinct, and misses further points near the edges by about 1 meV. The crystal's lattice planes lie up to 9.2 Å apart, so each k-point near a band edge was put on a line of 16 across the zone, at right angles to those planes. As a check, the sums were repeated with lines of half as many, and with a Fourier series that is smoother from one line to the next, each time with other random shifts. That changes the given tables of Seebeck coefficients and conductivities by 4% or less, with a coefficient's size taken as at least 86 μV/K and at most 500.", "The highest power factor is sought among the dopings of 10¹⁷ to 10²¹ per cm³ that give the coefficient the carriers' own sign, and leave the Fermi level within 0.5 eV of the gap. At 900 K it is still rising at one of those limits."]}, "run_times": {"this_property": ["r²SCAN single point, 2 runs (30 atoms): 9 s (48 k-points) and 14 s (168 k-points) on 16 vCPUs (AMD EPYC).", "r²SCAN single point with band energies, 2 runs (30 atoms, 48 k-points): 7 s (bands at 7 k-points) and 14 s (bands at 144 k-points) on 16 vCPUs (AMD EPYC).", "r²SCAN+SOC single point with band energies, 2 runs (30 atoms, 48 k-points): 43 s (bands at 86 k-points) and 45 s (bands at 88 k-points) on 16 vCPUs.", "r²SCAN+SOC single point with band energies, 2 runs (30 atoms, 48 k-points, bands at 195 k-points): 2.4 to 2.6 min each on 16 vCPUs (Intel Xeon).", "BoltzTraP2, band interpolation and Boltzmann transport, 3 runs (30 atoms, 14 bands): from 23 s (266 irreducible k-points) to 34 s (530 irreducible k-points) on 4 vCPUs (Intel Xeon), summing to 88 s.", "BoltzTraP2, band interpolation and search for valleys (30 atoms, 14 bands, 146 irreducible k-points): 3 s on 4 vCPUs (Intel Xeon).", "Together these used 2.0 vCPU-hours."]}}